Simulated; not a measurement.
{"material": "amorphous B₅₅Si₂₄Y₂₁ oxide", "nominal_atomic_percent": {"B": 20.99, "O": 61.83, "Si": 9.16, "Y": 8.02}, "how_its_cells_were_made": "The learned potential PET-MAD-S 1.6 cooled 6 melts of about 99 atoms (starting temperature 3600 to 4300 K) at 98 to 120 K/ps, with its pressure corrected to DFT's, to 45% of their starting temperature, and then to 300 K in a few ps. VASP, in r²SCAN+rVV10 without spin, then relaxed each glass's atoms and volume at 0 K. Springs kept the hot anions from pairing. So fast a quench leaves more disorder than a real glass has, and the composition may really crystallise or unmix.", "cell": "Number 1 of 6. One cell's values scatter about the glass's.", "atoms_in_the_cell": {"B": 20, "O": 60, "Si": 9, "Y": 8}, "structure": {"method": "A learned potential's quench, last relaxed in r²SCAN+rVV10 by our DFT code.", "cubic_cell_side_angstrom": 10.577, "positions_angstrom": {"B": [[5.0, 0.18, 10.37], [10.0, 5.62, 10.42], [4.3, 5.3, 4.92], [1.32, 0.68, 9.86], [7.79, 9.31, 9.28], [1.27, 4.53, 2.22], [2.0, 9.83, 7.76], [4.74, 4.35, 9.53], [6.08, 9.71, 4.46], [0.85, 7.77, 6.37], [10.31, 3.94, 4.27], [8.31, 5.18, 5.38], [3.18, 2.43, 10.36], [5.74, 9.96, 2.22], [4.2, 6.99, 0.36], [9.6, 1.93, 9.0], [0.99, 2.53, 6.12], [1.86, 6.2, 0.45], [6.8, 3.55, 6.43], [8.58, 2.17, 4.12]], "O": [[2.86, 7.0, 10.51], [4.5, 5.55, 6.25], [10.25, 7.28, 6.93], [5.18, 7.68, 10.28], [9.01, 1.24, 7.99], [2.34, 2.78, 6.51], [4.92, 10.29, 1.15], [0.48, 1.32, 6.49], [9.59, 4.96, 0.92], [9.22, 9.9, 6.17], [0.84, 5.91, 10.15], [0.03, 1.43, 9.84], [0.24, 8.31, 0.76], [1.58, 8.54, 7.34], [0.69, 4.74, 3.44], [3.59, 2.23, 1.03], [9.63, 2.83, 3.45], [8.71, 1.81, 5.43], [2.28, 1.93, 4.04], [4.5, 6.26, 1.44], [9.15, 3.15, 9.41], [4.38, 9.95, 9.41], [4.45, 5.44, 8.77], [9.66, 10.54, 1.67], [5.13, 9.58, 3.39], [1.31, 3.43, 1.49], [1.29, 10.11, 8.96], [9.12, 7.85, 3.57], [7.61, 6.37, 5.17], [0.35, 3.51, 5.47], [2.96, 10.54, 7.23], [7.62, 9.87, 10.48], [7.39, 1.91, 3.51], [6.41, 3.28, 5.16], [4.48, 7.82, 7.71], [1.82, 5.8, 1.76], [4.97, 1.71, 3.18], [6.65, 9.07, 8.48], [5.9, 4.19, 10.2], [4.8, 6.16, 4.01], [9.23, 6.15, 9.44], [6.24, 3.19, 7.59], [1.33, 7.5, 5.18], [7.91, 1.68, 0.92], [7.09, 10.06, 2.27], [6.85, 8.61, 4.78], [4.49, 1.93, 5.62], [8.94, 8.89, 8.77], [6.15, 4.44, 2.44], [1.36, 9.46, 2.82], [6.76, 7.02, 2.61], [2.42, 1.59, 9.55], [3.71, 3.41, 9.51], [1.49, 0.21, 0.68], [6.67, 6.41, 7.75], [6.23, 0.28, 5.13], [7.95, 4.41, 6.5], [9.28, 4.93, 4.52], [5.46, 1.33, 9.96], [3.58, 4.21, 4.52]], "Si": [[5.08, 6.29, 7.54], [7.64, 7.44, 3.88], [0.51, 9.72, 1.47], [5.14, 8.6, 8.95], [9.48, 0.85, 6.48], [5.92, 1.82, 4.51], [3.18, 2.74, 5.07], [5.57, 5.89, 2.6], [8.13, 0.12, 1.19]], "Y": [[7.63, 4.65, 8.84], [3.0, 0.68, 2.55], [0.24, 7.92, 9.11], [8.22, 8.12, 6.77], [0.56, 7.25, 3.27], [4.13, 1.65, 7.85], [5.9, 2.64, 1.38], [9.86, 2.83, 1.07]]}}, "density": {"method": "The volume that VASP's r²SCAN+rVV10 gave after the learned potential's quench.", "known_error": "It was 4% from the measured density (root mean square) in 45 oxide glasses and dense films.", "g_per_cm3": 3.0}, "thermal_conductivity": {"method": "Calculated by the harmonic theory of Allen and Feldman, in r²SCAN+rVV10 without spin, by our plane-wave PAW DFT code. That relaxed the cell's atoms again at its volume, to 0.003 eV/Å, and found its force constants by perturbation theory, at 500 eV and Γ. They were interpolated to 4×4×4 wavevectors, with the long-ranged forces of the Born charges. A mode's diffusivity sums its couplings to the others by the heat flux, and we gave that sum's delta function a Gaussian's standard deviation of 1.7 meV, which is four spacings of the lower half of the modes. The modes have Bose–Einstein statistics, and the structure is frozen at every temperature. Anharmonicity, the long free paths of sound waves, any electrons' heat and a film's interfaces are left out.", "known_error": "It usually reads low, and it failed its check on films. For about 55 bulk oxide glasses at room temperature, it gave a median 0.8 of the measured value, and 0.65 to 1.1 for eight in ten. About a quarter of those were measured as diffusivities, which we multiplied by our own heat capacities. For 19 oxide and nitride films the median was 0.8 too, but that range was 0.5 to 1.6, and it predicted the changes between one laboratory's films no better than assuming none. In–Zn and In–Ga–Zn oxides read 0.45 to 0.75, and no oxide of Hf or Zr could be checked. Other temperatures are nearly unchecked, and the cold values can be much lower still, as Si₃N₄'s was at 100 K.", "at_300_k_w_per_m_k": 0.649, "along_x_y_and_z_at_300_k_w_per_m_k": [0.67, 0.63, 0.646], "by_temperature_w_per_m_k": {"100 K": 0.344, "150 K": 0.46, "200 K": 0.541, "250 K": 0.602, "300 K": 0.649, "400 K": 0.716, "500 K": 0.761, "600 K": 0.793}}, "dielectric_response": {"method": "Perturbation theory in r²SCAN+rVV10 by our DFT code, on a shifted 2×2×2 mesh, with the ions' part from the harmonic modes at Γ. One soft mode can dominate that part in a cell.", "known_error": "These weren't themselves checked against measurements. In 356 oxide cells both constants were a median 2% above those of a method in VASP, whose static constant erred by about 25% against measured oxides. That one was 1.6 to 1.8 times too high for five of nine films with much La or Zr, and only 0.4 to 0.6 of the four highest measured constants, those of Nb₂O₅, SrTa₂O₆, LaLuO₃ and a bismuth borate.", "electronic_dielectric_constant": 2.66, "static_dielectric_constant": 6.96, "mean_born_charges_e": {"B": 2.31, "O": -1.75, "Si": 3.31, "Y": 3.61}}, "run_times": ["r²SCAN+rVV10 relaxation, perturbation theory with a field and Allen–Feldman sums in our DFT code (97 atoms): 411 s on 16 vCPUs (AMD EPYC)."]}